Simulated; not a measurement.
{"formula": "Y2MgSe4", "space_group": "Fd-3m", "property": "point defect", "of": {"defect": "Ce on Y's site"}, "method": {"name": "r²SCAN+rVV10 supercell at one k-point, searched from several starting structures in PBEsol, corrected for its size, and set against HSE06's band edges", "program": "VASP 6.6.1, with our DFT code for the band edges and the permittivity, and pydefect 0.10.1 for the correction", "known_error": "Levels of a 4f shell weren't checked against measurement, but in r²SCAN Eu's lay 1.1 and 2.9 eV nearer the valence band, in two crystals, than an empirical model of spectra puts them; formation energies were 0.5 eV off for Schottky and Frenkel pairs, nearly all in halides, and a like calculation of neutral oxygen vacancies was 0.8 eV off."}, "notes": ["Charges from +1 to −3 were calculated, in a supercell of 56 atoms whose images lie 11.6 Å apart. There, at one mean-value k-point, away from Γ, VASP relaxed 14 defect structures with PBEsol, and then, with r²SCAN+rVV10, the best at each charge that the defect held. A relaxation stops, often at its first step in the second functional, once it is predicted to gain under 4 meV more in the first or 8 meV in the second, and that gain is counted. One that runs out of steps may have up to 50 meV left. The size correction (after Kumagai and Oba) uses a static permittivity of 12.1.", "Each charge's spin was chosen at a k-point that splits degenerate levels, and in PBEsol unless another came close there, so a higher one may be the true one. Only the nearest neighbours are listed, so longer bonds may be left out.", "The remaining notes are on the crystal's structure and ground state.", "The gap in r²SCAN+rVV10 is typically 20 to 30% too narrow, by our tests."], "caution": "Some of these results are doubtful; see the notes after them.", "structure": {"origin_choice": 2, "cell": {"a": 11.588}, "sites": [["Y", "16c", 0, 0, 0], ["Mg", "8b", 0.375, 0.375, 0.375], ["Se", "32e", 0.2459, 0.2459, 0.2459]], "relaxed_in": "r²SCAN+rVV10", "starting_structure": "a calculated one from the Materials Project"}, "values": {"stable_charges": null, "transition_levels": null, "formation_energy_with_fermi_level_at_valence_band_top_eV": null, "formation_energy_with_fermi_level_in_mid_gap_eV": null}, "ground_state": {"method": "r²SCAN+rVV10", "program": "our DFT code", "energy_above_hull_meV_per_atom": 7, "magnetic_order": "none"}, "notes_on_the_results": {"notes": ["The band edges are HSE06's, by our DFT code, 2.2 eV apart. Aligned by the mean electrostatic potential, HSE06's valence-band top lies 0.29 eV below r²SCAN+rVV10's, and its conduction-band bottom 0.11 eV above r²SCAN+rVV10's, whose gap is 1.77 eV with the supercell's settings. Unless it is said below, a deep level stays put while those edges move, so its depth changes by that edge's shift.", "The defect's levels aren't settled, since at a charge of 0, −1, −2 and −3 a run didn't finish or didn't settle.", "The study goes on without counting those runs of the defect, so none of the numbers below is settled. That leaves no calculated state at a charge of −2 and −3, though one there may be stable. It may lie far lower, so any formation energy below may be far too high, and any charge beyond those that were calculated is a guess. As the Fermi level rises through the gap, the defect's charge goes from +1 to 0. (+1/0) lies 0.64 eV above the valence-band top and 1.53 eV below the conduction-band bottom: its electron traps itself on a single Ce (one with 6 Se neighbours). That comes from the closed shell's own orbital, counted from the band edge, which avoids the self-interaction that spreads such a carrier. This level moves with that edge, so HSE06's shift is no part of its depth.", "At a charge of +1, it has 6 Se at 2.84 Å, where Y had 6 Se at 2.85 Å. At a charge of 0 the defect has the trapped electron. 100% of its orbital is on one Ce. The Ce's 6 bonds to Se, of 2.84 Å, lengthen by 0.06 Å.", "Formation energy, not settled: 0.13 eV with the Fermi level in mid-gap (−0.51 eV at the valence-band top and 0.13 eV at the conduction-band bottom), under the conditions of growth that favour the defect most, with chemical potentials, counted from the elements at 0 K, of −3.59 eV for Ce and −3.48 eV for Y, in equilibrium with solid Y₂Se₃ from the Materials Project and solid CeYSe₃ from Alexandria. Where the energy is below zero, the defect would form until it had moved the Fermi level. These energies put the crystal 7 meV per atom above its competing phases of other formulas, which is within the functional's error, so it is taken as level with them, which narrows the chemical potentials' range or fixes them.", "At a charge of 0 the defect can capture a hole from the valence-band top, which frees 0.64 eV. Its luminescence isn't settled, since its levels aren't, so these numbers are only for information. The atoms then move, by 1.8 amu^½ Å in mass-weighted distance, and give 0.28 eV to phonons, so the emission peaks at 0.35 eV. Of that relaxation, 0.15 eV is the correction for the cell's size, mostly for the ions' polarisation beyond it. The motion and its forces are only those within the cell. By the forces that set off that motion, the phonons' mean energy is 25 meV, and so the Huang–Rhys factor is 11. That makes the band 0.20 eV wide at half its height in the cold, and 0.30 eV at 300 K. The two states' parabolas cross 0.11 eV up, which is the classical barrier to capture without light. Any error in HSE06's gap passes into these energies.", "At a charge of 0, −1, −2 and −3 at least one starting structure didn't settle, or rearranged the whole cell, and is left out. Where Ce has a partly filled d or f shell, its levels are less sure, since r²SCAN misplaces such a shell. At a charge of −1 a state with two unpaired electrons lay lowest in PBEsol, but had some of its charge in a band. So the one that was kept, with no unpaired electrons, may be an excited state, and that charge more stable than it seems. Spin–orbit coupling is left out, though it is strong in the f shell of Ce. At a charge of −1 the extra electrons spread widely from each of the search's usual starting structures that settled in PBEsol, whose conduction band lies too low. So two distorted starting structures were relaxed again at a k-point where that band lies 0.68 eV higher. None gave a settled structure with those electrons localised in the gap. A DX centre isn't ruled out.", "These further numbers aren't settled. A state at a charge of −1 isn't counted, since this method can't put a further, loosely held electron on the same footing as the trapped first one. If it is counted, then by r²SCAN+rVV10's own states, at +1 and −1, without the trapped one, (+1/−1) lies 0.02 eV below the conduction-band bottom. A carrier in a wide orbital is counted from its band edge there, and moves with it from r²SCAN to HSE06. The energy of so spread an electron depends on the cell. At its one k-point, the perfect crystal's lowest empty level lies 0.40 eV above the conduction-band bottom."]}, "run_times": {"this_property": ["Our DFT code, r²SCAN single point, 2 runs (14 atoms): 11 s (3×3×3 k-mesh) and 12 s (5×5×5 k-mesh) on 4 vCPUs (AMD EPYC).", "Our DFT code, r²SCAN single point with band energies, 3 runs (14 atoms): from 8 s (3×3×3 k-mesh, bands at 2 k-points) to 14 s (3×3×3 k-mesh, bands at 22 k-points) on 4 vCPUs (AMD EPYC), summing to 35 s.", "Our DFT code, HSE06 single point (14 atoms, 3×3×3 k-mesh): 29 s on 16 vCPUs (AMD EPYC).", "Our DFT code, r²SCAN DFPT Γ-point phonons, permittivity and Born charges with their ground state (14 atoms, 4×4×4 k-mesh, further k-points of its own for the field's response): 64 s on 16 vCPUs (AMD EPYC).", "pydefect, finite-size charge corrections, 15 runs: 2 to 3 s each on 4 vCPUs, summing to 31 s.", "Its runs, timed or not, include those on the perfect crystal, and any on an element, but not those behind its hull of competing phases."]}}